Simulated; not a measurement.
{"fragment": "Ir", "formula": "Ir", "covered_by": "C*, 4 in the cell, or 3.9 a nm²", "face": "Ir(111)", "about": "Part of a network of reactions for the thermal atomic layer deposition of Ir on itself. The slab was cut from the crystal at rev-vdW-DF2's lattice (a = 3.859 Å), and is 11.1 Å thick, with its lowest 67% of atoms held. In rev-vdW-DF2's tests of this slab with Cl, CO and an adatom, a finer k-mesh than the energies' moved an energy of adsorption by up to 0.02 eV (1.0%), a wider cell (where the site was the same) by 0.05 eV (2.3%), and more held layers by 0.06 eV (2.9%), where the percentages are of those energies' mean size.", "method": "Plane-wave PAW DFT in our DFT code. rev-vdW-DF2 made the structures and vibrations, from starts that learned potentials proposed, and r²SCAN+rVV10, optB88-vdW and RPBE are single points on those structures. optB88-vdW is close kin to rev-vdW-DF2, so their agreement shows little. RPBE has no dispersion, so it binds large fragments too weakly, to the slab and to each other. A star marks what is adsorbed. Energies are electronic, with no zero-point energy unless they say so. PET-MAD ran with D3 dispersion. The slab is Ir96, with its lowest 64 atoms held, in a cell of 1.03 nm² by 27.5 Å, with a dipole correction. Its k-mesh is 2×2 shifted for structures and 3×3 shifted for energies, which are extrapolated from a Gaussian smearing of 0.2 eV. Each energy had a search for lower electronic states. rev-vdW-DF2's also tested for a magnet, and the other methods have spin only where it found one. In a bond or a structure the slab's atoms are marked (s) and the layer's (l), and z is from the slab's highest atom under the layer alone. Atoms count as bonded within 1.22 times the sum of their covalent radii plus 0.1 Å, and hollows of different stacking aren't told apart. Wavenumbers are with the slab held still, so by the reduced mass the stretch of a bond to one of its atoms is too low, by up to about half where that atom is much the lighter. The layer is held still too, so the stretch of a heavy atom's bond to one of its light atoms can be several times too low. The layer's copies are spectators, and whatever the equation names is added to them. Every structure has that same count, which stay whole on the slab but are arranged anew, and its energy is taken against the layer alone, as its own search arranged it, which needn't be the lowest way. What is added can squeeze the spectators into the rest of a small cell, which can cost more than on a wide face at this coverage. Only a metal atom that is added, bare or in a complex, may bond to spectators, and not if one of its ligands is their like. Any other bond to one counts as another species, and so as another step. Whether such a layer would form, or last at a process's temperature, isn't tested here.", "the_layer_alone_in_rev-vdW-DF2": {"copies_by_their_bonds": {"C to 3 Ir": 4}}, "known_errors": ["Against 9 binding energies of H, O and small molecules on Ru, Rh and Ir, derived from measurements, the mean absolute error was 0.33 eV (29% of the mean size) in rev-vdW-DF2, 0.49 (43%) in r²SCAN+rVV10, 0.33 (29%) in optB88-vdW and 0.29 (25%) in RPBE. In rev-vdW-DF2, all of them were too strong. RPBE's error is mostly that of NH₃ and two alkanes, which it binds too weakly or not at all. In rev-vdW-DF2, 7 differences between them of over 0.2 eV (0.61 on average) were 25% off, and 100% had the right sign. So rev-vdW-DF2 missed our pass mark (0.2 eV and 25%, with differences under 50% off and 85% right in sign). Trends between faces are barely tested. No measured case had a halogen, a precursor or a large ligand, or was on Mo or a compound.", "That check is of clean faces. Among spectators only two values were checked, water's binding among O on Ru and CO's barrier to burning among O on Rh (with 0.44 of a layer, against the measured 0.5), and the mean absolute error was 0.18 eV (20% of the mean size) in rev-vdW-DF2, 0.33 (37%) in r²SCAN+rVV10, 0.18 (21%) in optB88-vdW and 0.27 (30%) in RPBE. These are too few for a pass.", "A lower arrangement may exist. A fragment that is no step's reactant has seldom had such a start.", "Of 161 random states and tops on covered faces, a search twice as long from another seed found one lower by over 0.1 eV for 29 (18%), by 1.12 eV at most, and only a higher one for 25. It found one for 1 of the 2 that had none.", "In 14 random cases with no spin in the narrower cells, VASP's r²SCAN+rVV10 gave the saddles' heights over their two ends within 0.008 eV of this program's on average (1.0% of their mean size), and 0.04 eV at worst."], "search": "The learned potential PET-MAD relaxed 72 starts, and then 32 changes to the lowest. Another learned potential relaxed the lowest again. DFT relaxed 2 of the proposed structures.", "reaction": "Ir(solid) → Ir*", "its_energy_eV": {"covered": {"rev-vdW-DF2": 1.71, "r²SCAN+rVV10": 1.82, "optB88-vdW": 1.63, "RPBE": 1.53, "range": "0.29 eV, 17% of their mean size (0.19 eV without RPBE)", "signs": "agree"}, "clean": {"rev-vdW-DF2": 1.83, "r²SCAN+rVV10": 1.93, "optB88-vdW": 1.73, "RPBE": 1.72}}, "rise_from_the_clean_face_eV": {"rev-vdW-DF2": -0.12, "r²SCAN+rVV10": -0.12, "optB88-vdW": -0.1, "RPBE": -0.19, "range": "0.09 eV, 68% of their mean size (0.02 eV without RPBE)", "signs": "agree"}, "in_rev-vdW-DF2": {"bonded": "Ir to 3 Ir; Ir to a spectator's C", "bonded_on_the_clean_face": "Ir to 3 Ir", "bonds_to_the_slab_Å": {"Ir1–Ir(s)": [2.58, 2.68, 2.68]}, "bader_charge_e": 0.16, "work_function_eV": {"the_layer_alone": 5.92, "with_it": 5.34}, "wavenumbers_cm-1": "53 104 198", "to_the_nearest_spectators_Å": ["Ir1–C(l) 1.87", "Ir1–C(l) 4.26", "Ir1–C(l) 4.28"], "structure_Å": "Ir1 0.00 0.00 2.06; Ir(s) -1.45 0.85 -0.03; Ir(s) -0.02 -1.65 -0.06; Ir(s) 1.32 0.74 -0.04; C(l) -1.43 -0.83 1.18; C(l) 1.32 3.92 1.05; C(l) 2.68 -3.19 1.05"}, "run_times": ["a search for a fragment's layers with the learned potential PET-MAD (116 atoms): 1,825 s on 16 vCPUs (AMD EPYC).", "anneals by molecular dynamics, and relaxations with a learned potential, and not DFT (100 atoms): 67 s on one shared H100.", "relaxations with a learned potential, and not DFT, 2 runs (100 to 101 atoms): 1 s each on one shared H100.", "rev-vdW-DF2 relaxation of a slab in our DFT code, 6 runs (100 to 101 atoms): 61 to 196 s each on 16 vCPUs (AMD EPYC).", "rev-vdW-DF2 single point on a slab in our DFT code, with a search for lower electronic states, 3 runs (100 to 101 atoms): 84 to 481 s each on 16 vCPUs (AMD EPYC).", "a search for a fragment's poses with the learned potential PET-MAD (97 atoms): 60 s on 16 vCPUs (AMD EPYC).", "a search for a fragment's poses among spectators with the learned potential PET-MAD (101 atoms): 223 s on 16 vCPUs (Intel Xeon).", "r²SCAN+rVV10 single point on a slab in our DFT code, with a search for lower electronic states, 2 runs (100 to 101 atoms): 222 to 261 s each on 16 vCPUs (AMD EPYC).", "optB88-vdW single point on a slab in our DFT code, with a search for lower electronic states, 2 runs (100 to 101 atoms): 59 to 99 s each on 16 vCPUs (AMD EPYC, Intel Xeon).", "RPBE single point on a slab in our DFT code, with a search for lower electronic states, 2 runs (100 to 101 atoms): 48 to 81 s each on 16 vCPUs (AMD EPYC).", "rev-vdW-DF2 force constants of an adsorbate by finite differences in our DFT code (101 atoms): 202 s on 16 vCPUs (Intel Xeon)."]}